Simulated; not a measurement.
{"formula": "MgTaCoRu", "space_group": "F-43m", "property": "Bader charges", "method": {"name": "r²SCAN, with Bader's analysis of the density", "program": "our DFT code", "known_error": "In our tests on over 100 crystals, our DFT code's and VASP's mean charges of an element differed by 0.01 e in the median, and by about 0.3 e at most, in perchlorates, where our DFT code's match a calculation with all the electrons."}, "notes": ["A Bader charge is not an oxidation state: in a salt it's usually smaller, and in an alloy it also counts how the atoms share the space.", "Our own script averages the atoms' charges, and gives any maximum of the density on a bond between two like atoms of a non-metal or metalloid to those atoms.", "Electrons between the atoms, as in an electride, count as an atom's unless the density has a maximum there.", "The values leave out spin–orbit coupling.", "The remaining notes are on the crystal's structure and ground state.", "r²SCAN puts the magnetic metals Cr, Fe and Co too low in energy beside many of their compounds, so one that has been made can seem unstable, most of all where that element is among its competing phases."], "caution": "The crystal's structure or ground state is in some doubt; see the notes after the results.", "structure": {"cell": {"a": 6.118}, "sites": [["Mg", "4a", 0, 0, 0], ["Ta", "4b", 0.5, 0.5, 0.5], ["Co", "4c", 0.25, 0.25, 0.25], ["Ru", "4d", 0.75, 0.75, 0.75]], "relaxed_in": "r²SCAN", "starting_structure": "a calculated one from the Alexandria database"}, "values": {"mean_charges_e": {"Mg": 1.59, "Ta": 1.03, "Co": -0.94, "Ru": -1.68}, "mean_basin_volumes_Å3": {"Mg": 4.8, "Ta": 14.8, "Co": 16.0, "Ru": 21.6}}, "ground_state": {"method": "r²SCAN", "program": "our DFT code", "energy_above_hull_meV_per_atom": 38, "magnetic_order": "antiferromagnetic"}, "notes_on_the_results": {"notes": ["The remaining notes are on the crystal's structure and ground state.", "DFT often gives a metal weak moments that the real one lacks, so this one's may not be real."]}, "run_times": {"this_property": ["Our DFT code, r²SCAN single point with Bader charges (8 atoms, 2,048 k-points, spin-polarised): 2.3 min on 16 vCPUs (AMD EPYC)."]}}